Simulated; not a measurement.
{"formula": "MoPd12In3", "space_group": "P4/mmm", "property": "magnetic ordering temperature, exchange couplings and magnons", "method": {"name": "r²SCAN linear response, with a classical Monte Carlo", "program": "The DFT code and UppASD 6.0.2"}, "notes": ["The spins are turned slightly, with all the electrons free to relax, and the energy is mapped on E = −Σ J e·e over pairs of unit vectors, so a positive J favours parallel spins.", "The Curie–Weiss temperature is much rougher than an ordering temperature, and can have the wrong sign where couplings compete.", "A coupling's neighbours are the number of such pairs that an atom of its first site has, on average.", "The remaining notes are on the crystal's structure and ground state.", "r²SCAN can give a metal moments that are too large, or that the real one lacks, and can choose the wrong order."], "caution": "Some of these results are doubtful; see the notes after them.", "structure": {"cell": {"a": 3.953, "c": 16.067}, "sites": [["Mo", "1a", 0, 0, 0], ["Pd", "1c", 0.5, 0.5, 0], ["Pd", "1d", 0.5, 0.5, 0.5], ["Pd", "2h", 0.5, 0.5, 0.2439], ["Pd", "4i", 0, 0.5, 0.1165], ["Pd", "4i", 0, 0.5, 0.3732], ["In", "1b", 0, 0, 0.5], ["In", "2g", 0, 0, 0.2504]], "relaxed_in": "r²SCAN", "starting_structure": "a calculated one from the Alexandria database"}, "values": {"curie_temperature_K": 89, "mean_field_temperature_K": 141, "curie_weiss_temperature_K": 141, "model_keeps_the_order": true, "magnon_bandwidth_meV": 223, "mean_spins_with_what_they_induce_μB": {"Mo": 0.73}, "chief_couplings": [{"pair": "Mo–Mo", "distance_Å": 3.95, "neighbours": 4, "J_meV": 0.8}, {"pair": "Mo–Mo", "distance_Å": 5.59, "neighbours": 4, "J_meV": 9.0}, {"pair": "Mo–Mo", "distance_Å": 7.91, "neighbours": 4, "J_meV": -0.6}, {"pair": "Mo–Mo", "distance_Å": 8.84, "neighbours": 8, "J_meV": -0.26}, {"pair": "Mo–Mo", "distance_Å": 11.18, "neighbours": 4, "J_meV": -1.2}, {"pair": "Mo–Mo", "distance_Å": 12.5, "neighbours": 8, "J_meV": 0.45}, {"pair": "Mo–Mo", "distance_Å": 17.91, "neighbours": 8, "J_meV": 0.04}]}, "ground_state": {"method": "r²SCAN", "program": "dft", "energy_above_hull_meV_per_atom": 15, "magnetic_order": "ferromagnetic", "kind_of_order_is_decided_in_this_method": false}, "notes_on_the_results": {"notes": ["In this calculation it is a metal.", "All of one atom's couplings add up to: Mo +36.3 meV. The model fades them out between 12 and 24 Å, and each sum is of the faded ones, though the chief couplings are given whole.", "In the model this order is stable against every small turn, so no spiral, canting or other order lies lower.", "In one direction its order has next to no stiffness, since its layers or chains are hardly coupled or since couplings cancel, and a lone layer or chain of such spins never quite orders. So the Monte Carlo's figure is only an estimate: the temperature at which the order spreads across the finite sample that was simulated, or across one of its layers. Whether and where the real crystal orders would depend on its anisotropy and on quantum fluctuations, which are left out.", "The magnons are from linear spin-wave theory without anisotropy, and the stiffness D of ħω = Dq² is 502 meV Å², the geometric mean of three principal values that run from 150 to 910. That is an exchange stiffness A of 0.58 pJ/m. But the long waves depend too much on distant couplings for that to be given as a value. The higher magnons would be broadened by the electrons' spin flips. The model holds these small moments at a fixed size, so its magnons may be far off.", "The response is on a k-mesh of 507 points, with a smearing of 0.1 eV.", "Moments this small change their size as they turn, which the model leaves out, so the temperatures may be wrong by a factor of two or more.", "A metal's distant couplings converge slowly. In our test on 142 metals of up to 16 atoms, by the force theorem, a k-mesh 1.5 times as fine, with the couplings faded out by 36 Å, changed the mean-field temperature by a median 1%. It changed those stiffnesses and magnon speeds that we would give as values by a median 3%, and one in ten by over 14%, and it reversed the order's stability against small turns in 9 of the metals.", "The remaining notes are on the crystal's structure and ground state.", "The magnetic order is undecided, since the lowest states are too close to rank with confidence."]}, "run_times": {"this_property": ["r²SCAN single point (16 atoms, 64 k-points, spin-polarised, light settings): 16 s on 4 vCPUs (AMD EPYC).", "r²SCAN single point with exchange couplings (16 atoms, 507 k-points, spin-polarised): 3.0 min on 16 vCPUs (Intel Xeon).", "UppASD, classical Heisenberg Monte Carlo temperature scan with the model's ground state and spin waves (1 spin and 125 couplings per cell, supercells of some thousands of spins): 3.5 min on 2 vCPUs (AMD EPYC).", "Together these used 55 vCPU-minutes."]}}